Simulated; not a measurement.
{"formula": "YScRuPt", "space_group": "F-43m", "property": "Mössbauer parameters", "of": {"nucleus": "99Ru"}, "method": {"name": "r²SCAN", "program": "dft", "known_error": "In our tests its isomer shifts missed 11 measured ones by 0.06 mm/s on average, of a range of 1.9."}, "notes": ["The parameters are for atoms at rest. Velocities are for the γ ray of 89.4 keV.", "The isomer shift is against Ru metal, from the density at the nucleus by a straight line that is fitted to the measured shifts of 11 sites. Four of those are complex ions, which we calculated in salts of our own choice.", "The values leave out spin–orbit coupling."], "values": {"sites": {"Ru": {"isomer_shift_mm_per_s": -0.22, "quadrupole_coupling_mm_per_s": 0}}}, "structure": {"cell": {"a": 6.669}, "sites": [["Y", "4a", 0, 0, 0], ["Sc", "4b", 0.5, 0.5, 0.5], ["Ru", "4c", 0.25, 0.25, 0.25], ["Pt", "4d", 0.75, 0.75, 0.75]], "relaxed_in": "r²SCAN", "starting_structure": "a calculated one from the Alexandria database"}, "ground_state": {"method": "r²SCAN", "program": "dft", "energy_above_hull_meV_per_atom": 97, "magnetic_order": "none"}, "notes_on_the_results": {"notes": ["By Löwdin's projections, Ru's d orbitals hold 7.63 electrons. These counts move charge from anions to cations, so they compare only between sites with like neighbours, and to about 0.03 electron."]}, "run_times": {"this_property": ["r²SCAN single point with electric field gradients, 2 runs (4 atoms): 14 s (17×17×17 k-mesh) and 29 s (24×24×24 k-mesh) on 4 vCPUs (Intel Xeon).", "r²SCAN single point (4 atoms, 14×14×14 k-mesh): 17 s on 4 vCPUs (Intel Xeon).", "Together these used 4.0 vCPU-minutes."]}}